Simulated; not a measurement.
{"formula": "Co8Zn", "space_group": "I4/mmm", "property": "surface energy and work function", "of": {"face": "(3 0 1)", "termination": "Co8Zn, with Co8Zn at 2.04 Å beneath it as cut"}, "method": {"name": "r²SCAN on a slab", "program": "dft", "known_error": "In our r²SCAN tests on four faces of Fe and Ni, work functions were 0.25 to 1.0 eV too low, and Fe's mean surface energy matched measurement; other magnets' are untested."}, "notes": ["The slab was started in the crystal's magnetic order, and no other was tried at the face.", "The surface stress is rough: in our test on one face of a metal, it went from 0.8 to 1.9 N/m with the mesh and the thickness.", "The moments are sizes, for each element's outermost atoms, however deep those lie. Each is within a sphere whose radius is about 0.4 of its atom's shortest bond, so a change in that bond at the face changes the value by that alone.", "The cut breaks 43.1 Co–Co (2.42 to 2.57 Å) and 12.3 Co–Zn (2.53 to 2.54 Å) bonds per nm², for the two new faces together.", "The slab is bare and stoichiometric. A learned potential (PET-OMat) chose its cut and starting positions, from which r²SCAN relaxed it. A reconstruction may have been missed, and no other thickness was tried.", "The remaining notes are on the crystal's structure and ground state.", "r²SCAN puts the magnetic metals Cr, Fe and Co too low in energy beside many of their compounds, so one that has been made can seem unstable, most of all where that element is among its competing phases.", "r²SCAN can give a metal moments that are too large, or that the real one lacks, and can choose the wrong order."], "values": {"surface_energy_J_per_m2": 2.2, "work_function_eV": 4.98, "tensile_surface_stress_averaged_over_directions_N_per_m": 2.6, "outer_atoms_move_out_from_slab_middle_A": {"Co": -0.08, "Zn": 0.27}, "moment_within_spheres_of_topmost_atoms_μB": {"Co": 1.99}, "their_moment_within_spheres_in_the_crystal_μB": {"Co": 1.9}}, "structure": {"cell": {"a": 7.481, "c": 3.556}, "sites": [["Co", "8h", 0.3284, 0.3284, 0], ["Co", "8i", 0.3381, 0, 0], ["Zn", "2a", 0, 0, 0]], "relaxed_in": "r²SCAN", "starting_structure": "a calculated one from the Alexandria database", "slab": {"atoms": 45, "thickness_A": 10.2, "surface_cell": {"a": 7.48, "b": 7.51, "gamma": 60.1}}}, "ground_state": {"method": "r²SCAN", "program": "dft", "energy_above_hull_meV_per_atom": 32, "magnetic_order": "ferromagnetic"}, "run_times": {"this_property": ["The learned potential PET-OMat, first guess at the structure, which DFT may not use (9 atoms): 8 s on 4 vCPUs (Intel Xeon).", "The learned potential PET-OMat, screening and relaxations of candidate slabs, 3 runs (at most 96 atoms): from 38 s (1 face) to 3.2 min (13 faces) on 16 vCPUs (AMD EPYC), summing to 4.5 min.", "r²SCAN relaxation in a fixed cell, 3 runs (spin-polarised, cell with vacuum): from 56 s (18 atoms, 121 k-points, 5 steps) to 2.0 min (54 atoms, 30 k-points, 4 steps) on 16 vCPUs (AMD EPYC), summing to 4.2 min.", "r²SCAN relaxation in a fixed cell (27 atoms, 55 k-points, spin-polarised, cell with vacuum, 4 steps): 7 s on one H100 GPU.", "r²SCAN single point, 3 runs (spin-polarised): from 93 s (45 atoms, 64 k-points, cell with vacuum) to 1.9 min (54 atoms, 64 k-points, cell with vacuum) on 16 vCPUs (AMD EPYC), summing to 5.0 min.", "r²SCAN single point, 5 runs (spin-polarised): from 2.5 min (9 atoms, 2,048 k-points) to 5.5 min (9 atoms, 2,304 k-points) on 4 vCPUs (Intel Xeon), summing to 22 min.", "Together these used 5.1 vCPU-hours and 7 s of an H100.", "These runs were for 4 cuts of its faces together."]}}